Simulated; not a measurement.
{"formula": "Ta3Nb4W4", "space_group": "C2/m", "property": "relaxed structure and formation energy", "method": {"name": "r²SCAN", "program": "dft", "known_error": "On alloys and other crystals with few anions or none in our tests, it missed measured formation enthalpies by 0.05 eV per atom and volumes by 1.5% on average. Its competing phases and elements may have used any of our builds. Put on one zero, their energies agreed within 0.13 meV per atom in nine of ten, but about one magnetic run in fifty ended in another state."}, "notes": ["A learned potential took the relaxation's first steps, and DFT finished it. No distortion of lower symmetry was looked for, except any that an order of spins or orbitals brings, so the crystal may be unstable against one.", "The values with spin–orbit coupling rest on a further run, with no atom moved. All the others leave it out.", "The hull is built from a list of measured and predicted phases of these elements, in the same method. Most of those were relaxed by a learned potential and then loosely by DFT, which in a few left the potential's cell as it was.", "In our tests the cohesive energies of 22 transition metals missed by 0.4 eV per atom on average, and a compound carries its elements' errors in proportion.", "The states at the Fermi level are averaged over about 0.1 eV.", "A label such as Ta1 counts that element's sites, in the structure's order.", "The formation energy is relative to bcc Ta, bcc Nb and bcc W.", "Our list of phases has no other structure of this formula, so none was compared."], "values": {"formation_energy_eV_per_atom": -0.037, "energy_above_hull_meV_per_atom": 36, "cohesive_energy_eV_per_atom": 7.44, "band_gap_eV": 0.0, "states_at_fermi_level_per_eV_per_atom": 0.9, "unenhanced_sommerfeld_coefficient_mJ_per_K2_per_mol_of_atoms": 2.13, "density_g_per_cm3": 14.57, "volume_Å3_per_atom": 17.09, "magnetic_order": "none", "formation_energy_with_spin_orbit_eV_per_atom": -0.032, "band_gap_with_spin_orbit_eV": 0.0, "states_at_fermi_level_with_spin_orbit_per_eV_per_atom": 0.91, "dimensions_of_bonding": 3, "is_polar": false, "nearest_neighbours_Å": {"Nb–W": 2.75, "Ta–W": 2.78, "Ta–Ta": 2.82}, "neighbours": {"Ta1": "2 Ta at 2.82 Å, 4 W (2 at 2.83 and 2 at 3.26 Å) and 8 Nb (4 at 2.84 and 4 at 3.24 Å)", "Ta2": "6 W (3 at 2.78 to 2.82 and 3 at 3.24 to 3.25 Å), 6 Nb (3 at 2.82 and 3 at 3.22 Å) and 2 Ta at 2.82 Å", "Nb1": "8 W (4 at 2.75 to 2.80 and 4 at 3.19 to 3.28 Å), 4 Ta (2 at 2.82 and 2 at 3.22 Å) and 2 Nb at 2.82 Å", "Nb2": "4 W (2 at 2.79 and 2 at 3.28 Å), 6 Ta (3 at 2.82 to 2.84 and 3 at 3.22 to 3.24 Å) and 4 Nb (2 at 2.82, 1 at 2.83 and 1 at 3.35 Å)", "W1": "6 Nb (3 at 2.79 and 3 at 3.28 Å), 6 Ta (3 at 2.82 to 2.83 and 3 at 3.24 to 3.26 Å) and 2 W at 2.82 Å", "W2": "6 Nb (3 at 2.75 to 2.80 and 3 at 3.19 to 3.25 Å), 2 Ta at 2.78 and 3.25 Å and 6 W (2 at 2.79, 2 at 2.82 and 2 at 3.22 Å)"}, "lowest_mixture_of_other_formulas": [{"formula": "Ta4W5", "space_group": "P-3m1", "share_of_atoms": 0.409, "formation_energy_eV_per_atom": -0.113, "structure_is_by_analogy": true}, {"formula": "Nb", "share_of_atoms": 0.364}, {"formula": "Ta2W3", "space_group": "I4/mmm", "share_of_atoms": 0.227, "formation_energy_eV_per_atom": -0.117, "structure_is_from": "our own calculations"}], "energy_above_that_mixture_meV_per_atom": 36}, "structure": {"cell": {"a": 29.063, "b": 4.589, "c": 2.824, "beta": 93.42}, "sites": [["Ta", "2a", 0, 0, 0], ["Ta", "4i", 0.3624, 0, 0.9144], ["Nb", "4i", 0.1831, 0, 0.4614], ["Nb", "4i", 0.4534, 0, 0.622], ["W", "4i", 0.0919, 0, 0.7193], ["W", "4i", 0.272, 0, 0.1826]], "relaxed_in": "r²SCAN", "before_relaxation": {"source": "a calculated one from the Alexandria database", "space_group": "C2/m", "cell": {"a": 29.279, "b": 4.596, "c": 2.84, "beta": 93.34}, "sites": [["Ta", "2a", 0, 0, 0], ["Ta", "4i", 0.3625, 0, 0.9144], ["Nb", "4i", 0.1831, 0, 0.4614], ["Nb", "4i", 0.4534, 0, 0.6244], ["W", "4i", 0.0918, 0, 0.7197], ["W", "4i", 0.272, 0, 0.1818]]}}, "notes_on_the_results": {"notes": ["No lower state came from starting with parallel or opposed spins."]}, "run_times": {"relaxation_and_ground_state": ["The learned potential PET-MAD, first guess at the structure, which DFT may not use (11 atoms): 13 s on 4 vCPUs (AMD EPYC).", "r²SCAN single point, 6 runs (11 atoms): from 14 s (180 k-points, light settings) to 19 s (260 k-points, light settings) on 4 vCPUs (AMD EPYC), summing to 98 s.", "r²SCAN single point, 18 runs: from 10 s (11 atoms, 180 k-points, spin-polarised, light settings) to 77 s (22 atoms, 130 k-points, spin-polarised, light settings) on 16 vCPUs (AMD EPYC), summing to 5.1 min.", "r²SCAN relaxation, 2 runs (11 atoms): 18 s (200 k-points, 7 steps) and 28 s (480 k-points, 6 steps) on 16 vCPUs (AMD EPYC).", "r²SCAN single point with band energies (11 atoms, 240 k-points, bands at 314 k-points): 19 s on 16 vCPUs (AMD EPYC).", "r²SCAN single point with density of states (11 atoms, 98 k-points, 784-point k-mesh for the density of states): 16 s on 16 vCPUs (AMD EPYC).", "r²SCAN+SOC single point with density of states (11 atoms, 98 k-points, 784-point k-mesh for the density of states): 50 s on 16 vCPUs (AMD EPYC).", "Together these used 2.1 vCPU-hours."]}}